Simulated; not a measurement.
{"formula": "Zr2FePtBi2", "space_group": "I-42d", "property": "relaxed structure and formation energy", "method": {"name": "r²SCAN", "program": "dft", "known_error": "On compounds other than oxides and halides in our tests, it missed measured formation enthalpies by 0.06 eV per atom and volumes by 1.6% on average. Its competing phases and elements may have used one too. Put on one zero, their energies agreed within 0.13 meV per atom in nine of ten, but about one magnetic run in fifty ended in another state."}, "notes": ["A learned potential took the relaxation's first steps, and DFT finished it. No distortion of lower symmetry was looked for, except any that an order of spins or orbitals brings, so the crystal may be unstable against one.", "The values with spin–orbit coupling rest on a further run, with no atom moved. All the others leave it out. In our tests on four compounds of Pb, formation energies lay 0.12 eV per atom below measured enthalpies on average without the coupling, and 0.03 below with it.", "The hull is built from a list of measured and predicted phases of these elements, in the same method. Most of those were relaxed by a learned potential and then loosely by DFT, which in a few left the potential's cell as it was.", "In our tests the cohesive energies of 22 transition metals missed by 0.4 eV per atom on average, and a compound carries its elements' errors in proportion.", "Without spin–orbit coupling, which lowers free atoms of Tl, Pb, Bi and Po, the cohesive energy is too high.", "Our list of phases has no other structure of this formula, so none was compared.", "r²SCAN puts the magnetic metals Cr, Fe and Co too low in energy beside many of their compounds, so one that has been made can seem unstable, most of all where that element is among its competing phases. In our tests, the formation energies of CoSb, Co₂P, Zr₂Co, HfCo₂, FeGe, FeSi and Cr₃Si lay about 0.1 to 0.2 eV per atom above measured ones, but those of Pt's alloys with Cr or Fe (CrPt₃, FePt, FePt₃ and Fe₃Pt) lay about as far below."], "caution": "Some of these results are doubtful; see the notes after them.", "values": {"formation_energy_eV_per_atom": -0.508, "energy_above_hull_meV_per_atom": 71, "cohesive_energy_eV_per_atom": 4.89, "band_gap_eV": 0.92, "gap_is_direct": false, "least_direct_gap_eV": 1.04, "density_g_per_cm3": 11.03, "volume_Å3_per_atom": 21.36, "magnetic_order": "none", "formation_energy_with_spin_orbit_eV_per_atom": -0.454, "band_gap_with_spin_orbit_eV": 0.93, "least_direct_gap_with_spin_orbit_eV": 1.0, "dimensions_of_bonding": 3, "is_polar": false, "nearest_neighbours_Å": {"Fe–Bi": 2.68, "Zr–Fe": 2.73, "Zr–Pt": 2.77}, "neighbours": {"Zr": "2 Fe at 2.73 Å, 2 Pt at 2.77 Å and 6 Bi at 3.01 to 3.36 Å", "Fe": "4 Bi at 2.68 Å and 4 Zr at 2.73 Å", "Pt": "4 Zr at 2.77 Å and 4 Bi at 2.83 Å", "Bi": "2 Fe at 2.68 Å, 2 Pt at 2.83 Å and 6 Zr at 3.01 to 3.36 Å"}, "lowest_mixture_of_other_formulas": [{"formula": "ZrBi2", "space_group": "Pnnm", "share_of_atoms": 0.5, "formation_energy_eV_per_atom": -0.353, "structure_is_from": "the Materials Project"}, {"formula": "ZrPt", "space_group": "Cmcm", "share_of_atoms": 0.333, "formation_energy_eV_per_atom": -1.207, "structure_is_from": "the Materials Project"}, {"formula": "Fe", "share_of_atoms": 0.167}], "energy_above_that_mixture_meV_per_atom": 71}, "structure": {"cell": {"a": 6.374, "c": 12.62}, "sites": [["Zr", "8d", 0.2437, 0.25, 0.125], ["Fe", "4a", 0, 0, 0], ["Pt", "4b", 0, 0, 0.5], ["Bi", "8d", 0.7707, 0.25, 0.125]], "relaxed_in": "r²SCAN", "before_relaxation": {"source": "a calculated one from the Open Quantum Materials Database", "space_group": "I-42d", "cell": {"a": 6.413, "c": 12.71}, "sites": [["Zr", "8d", 0.2442, 0.25, 0.125], ["Fe", "4a", 0, 0, 0], ["Pt", "4b", 0, 0, 0.5], ["Bi", "8d", 0.7701, 0.25, 0.125]]}}, "notes_on_the_results": {"notes": ["The formation energy is relative to ω-Zr (lower in r²SCAN than its usual form), ferromagnetic bcc Fe, fcc Pt and rhombohedral Bi.", "No moments survive from a start with parallel spins.", "The band gap is indirect, from the zone-boundary point k = (0.5, 0.5, 0) to Γ. The least direct gap lies at Γ. Here k is in the reciprocal axes of the conventional cell.", "Spin–orbit coupling changes the gap little, and narrows the direct gaps little on average, so the bands are taken not to be inverted by it.", "Spin–orbit coupling narrows the gap in r²SCAN little, if at all. In our tests on such compounds of Pb, Bi or Po, that gap was typically 20 to 30% narrower than HSE06's, which may itself be too wide."]}, "run_times": {"relaxation_and_ground_state": ["The learned potential PET-OMat, first guess at the structure, which DFT may not use (12 atoms): 11 s on 4 vCPUs (Intel Xeon).", "r²SCAN single point, 4 runs (12 atoms): from 10 s (75 k-points) to 26 s (32 k-points, spin-polarised) on 4 vCPUs (AMD EPYC), summing to 77 s.", "r²SCAN relaxation (12 atoms, 75 k-points, 5 steps): 25 s on 4 vCPUs (AMD EPYC).", "r²SCAN single point with band energies (12 atoms, 5×5×5 k-mesh, bands at 62 k-points): 16 s on 16 vCPUs (AMD EPYC).", "r²SCAN single point with band energies (12 atoms, 5×5×5 k-mesh, bands at 7 k-points): 16 s on 4 vCPUs (AMD EPYC).", "r²SCAN+SOC single point with band energies, 2 runs (12 atoms, 75 k-points): 19 s (bands at 8 k-points) and 32 s (with a search for the band edges over many further k-points) on 16 vCPUs (AMD EPYC).", "Together these used 26 vCPU-minutes."]}}